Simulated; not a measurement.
{"formula": "SrMgSn(PO4)2", "space_group": "P-1", "property": "spin–orbit splittings at the band edges", "method": {"name": "r²SCAN with spin–orbit coupling", "program": "dft", "known_error": "In our tests on 11 semiconductors with no atom heavier than tellurium, r²SCAN's split-off energies were typically 5% under the measured ones (in Carrier and Wei, arXiv:cond-mat/0403409), while its gaps are usually too narrow, and its spin splittings have had only one test against measurement (Sakano et al., arXiv:1205.3005)."}, "notes": ["The bands, and so the gap, were made self-consistent with spin–orbit coupling, with no atom moved.", "The crystal has an inversion, which with time reversal keeps every level twofold, so no band's spins are split.", "Coordinates of k are in the reciprocal axes of the conventional cell.", "The remaining notes are on the crystal's structure and ground state.", "The gap in r²SCAN is typically 20 to 30% too narrow, by our tests."], "caution": "The crystal's structure or ground state is in some doubt; see the notes after the results.", "structure": {"cell": {"a": 5.393, "b": 8.337, "c": 9.518, "alpha": 110.28, "beta": 106.14, "gamma": 92.78}, "sites": [["Sr", "2i", 0.1065, 0.2588, 0.5049], ["Mg", "2i", 0.3832, 0.6963, 0.8863], ["Sn", "2i", 0.0182, 0.8381, 0.1218], ["P", "2i", 0.1809, 0.5157, 0.2458], ["P", "2i", 0.4484, 0.9821, 0.7361], ["O", "2i", 0.0517, 0.6019, 0.8995], ["O", "2i", 0.1399, 0.7073, 0.2743], ["O", "2i", 0.1621, 0.4877, 0.3921], ["O", "2i", 0.2394, 0.0436, 0.6328], ["O", "2i", 0.312, 0.0631, 0.3198], ["O", "2i", 0.3126, 0.8277, 0.7532], ["O", "2i", 0.4417, 0.4887, 0.2128], ["O", "2i", 0.4144, 0.8671, 0.0988]], "relaxed_in": "r²SCAN", "starting_structure": "a calculated one from the Alexandria database"}, "values": {"r²SCAN_gap_without_the_coupling_eV": 3.97, "r²SCAN_gap_with_the_coupling_eV": 3.95, "valence_top_at": "zone-boundary point k = (0.5, −0.5, 0)", "conduction_bottom_at": "zone-boundary point k = (0.5, −0.5, 0)", "valence_spin_splitting_meV": 0, "valence_spin_splitting_coefficient_α_eV_Å": 0, "conduction_spin_splitting_meV": 0, "conduction_spin_splitting_coefficient_α_eV_Å": 0}, "ground_state": {"method": "r²SCAN", "program": "dft", "energy_above_hull_meV_per_atom": 45, "magnetic_order": "none"}, "notes_on_the_results": {"notes": ["Without the coupling, neither edge is a threefold level that lies clear of the other bands, so no split-off energy is given.", "The remaining notes are on the crystal's structure and ground state.", "The crystal's relaxation moved far from the starting structure."]}, "run_times": {"this_property": ["r²SCAN+SOC single point with band energies (26 atoms, 36 k-points, with a search for the band edges over many further k-points): 34 s on 16 vCPUs (AMD EPYC)."]}}